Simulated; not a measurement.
{"material": "amorphous Si₅₀N₃₉H₁₁ at 2.552 g/cm³", "nominal_atomic_percent": {"H": 11.0, "N": 39.0, "Si": 50.0}, "how_its_cells_were_made": "Learned potentials (NEPs) cooled 6 melts of about 108 atoms (starting temperature 3600 to 4000 K) at 7.9 to 35 K/ps, at the stated density. Of several coolings of each, the amorphous one of lowest energy was annealed by the learned potential PET-MAD. The amorphous ones were 5 from NEP89 and 1 from the NEP fitted to PBEsol. VASP, in r²SCAN+rVV10 without spin, then relaxed each glass's atoms at 0 K. Springs hindered gas molecules from forming while it was hot. The density is an input. So fast a quench leaves far more dangling bonds than a real film has, and the composition may really crystallise or unmix.", "cell": "Number 5 of 6. One cell's values scatter about the glass's.", "atoms_in_the_cell": {"H": 12, "N": 42, "Si": 54}, "structure": {"method": "A learned potential's quench, last relaxed in r²SCAN+rVV10 by our DFT code.", "cubic_cell_side_angstrom": 11.127, "positions_angstrom": {"H": [[10.12, 8.37, 6.71], [6.68, 6.74, 4.08], [8.97, 3.29, 2.62], [1.27, 2.16, 3.83], [6.3, 6.51, 6.57], [0.71, 0.75, 4.55], [2.81, 2.78, 2.56], [4.06, 10.39, 2.61], [5.46, 9.86, 9.93], [9.11, 3.37, 6.95], [9.8, 9.93, 1.58], [3.17, 1.28, 1.48]], "N": [[8.73, 0.84, 0.97], [5.95, 5.42, 0.95], [8.45, 9.76, 5.33], [10.47, 3.67, 4.73], [0.88, 4.3, 2.33], [2.57, 9.12, 7.67], [7.43, 7.81, 1.24], [7.44, 7.34, 4.39], [4.01, 2.08, 8.29], [4.83, 3.13, 4.02], [4.17, 6.61, 5.14], [8.98, 1.04, 3.93], [8.75, 0.95, 6.89], [1.95, 6.59, 6.62], [1.6, 6.7, 3.81], [0.77, 1.74, 0.89], [0.17, 9.31, 4.61], [7.6, 3.24, 4.88], [6.64, 1.54, 2.64], [4.88, 2.95, 1.07], [3.88, 6.5, 10.93], [7.4, 3.21, 10.91], [7.45, 0.51, 9.48], [6.24, 10.83, 7.48], [4.97, 7.74, 2.6], [4.26, 6.75, 8.13], [6.51, 0.78, 5.2], [5.19, 4.4, 9.55], [7.31, 9.92, 2.88], [3.8, 0.09, 6.11], [6.59, 6.85, 9.84], [2.89, 8.97, 4.63], [8.64, 5.69, 0.69], [1.66, 7.01, 9.36], [4.65, 4.36, 6.71], [6.66, 2.69, 7.63], [3.54, 5.21, 2.29], [2.34, 4.32, 4.86], [10.09, 3.16, 0.34], [1.55, 6.73, 1.08], [5.57, 9.24, 5.05], [1.42, 4.46, 10.55]], "Si": [[4.97, 6.17, 9.6], [3.81, 3.47, 5.41], [7.27, 1.09, 7.85], [0.57, 10.78, 5.53], [2.63, 9.95, 6.09], [0.61, 3.52, 0.76], [2.65, 7.41, 7.97], [2.13, 10.18, 9.03], [11.02, 6.99, 8.99], [4.56, 6.33, 1.48], [4.42, 8.14, 4.3], [6.28, 8.9, 1.87], [5.12, 3.39, 8.13], [0.48, 5.84, 7.11], [8.84, 4.2, 10.97], [7.44, 1.41, 10.98], [8.39, 5.79, 7.3], [7.14, 6.45, 0.29], [2.17, 6.11, 10.73], [4.63, 10.4, 1.21], [10.28, 8.73, 0.86], [5.46, 10.76, 5.95], [10.42, 0.59, 7.33], [1.08, 2.1, 7.74], [4.04, 3.54, 2.48], [2.72, 1.33, 9.24], [10.28, 1.4, 0.28], [7.62, 7.86, 8.79], [7.68, 3.67, 6.6], [10.8, 10.82, 9.44], [5.64, 1.38, 1.23], [5.83, 3.94, 0.02], [0.94, 3.58, 3.97], [9.08, 2.83, 4.01], [9.84, 8.69, 5.28], [0.7, 4.14, 8.82], [8.24, 0.35, 5.35], [2.22, 0.94, 0.42], [3.26, 1.66, 6.71], [2.67, 9.79, 0.11], [9.09, 6.84, 4.08], [9.7, 5.01, 9.05], [1.35, 8.45, 1.41], [1.46, 8.46, 3.78], [6.31, 2.21, 4.18], [1.86, 5.72, 2.4], [8.01, 0.45, 2.56], [4.9, 6.09, 6.62], [7.2, 9.05, 4.42], [9.0, 7.06, 1.74], [10.05, 5.24, 5.49], [9.72, 8.73, 9.73], [6.6, 10.09, 8.98], [2.51, 6.06, 5.12]]}}, "density": {"method": "It's an input.", "g_per_cm3": 2.55}, "pressure": {"method": "The static pressure at that density, in r²SCAN+rVV10 by our DFT code.", "known_error": "It was within 1.5 GPa of VASP's in 19 films. It depends on the quench, and isn't a prediction of a deposited film's stress.", "gpa": -2.4}, "thermal_conductivity": {"method": "Calculated by the harmonic theory of Allen and Feldman, in r²SCAN+rVV10 without spin, by our plane-wave PAW DFT code. That relaxed the cell's atoms again at its volume, to 0.003 eV/Å, and found its force constants by perturbation theory, at 500 eV and the k-point (¼, ¼, ¼). They were interpolated to 4×4×4 wavevectors, with the long-ranged forces of the Born charges. A mode's diffusivity sums its couplings to the others by the heat flux, and we gave that sum's delta function a Gaussian's standard deviation of 1.6 meV, which is four spacings of the lower half of the modes. The modes have Bose–Einstein statistics, and the structure is frozen at every temperature. Anharmonicity, the long free paths of sound waves, any electrons' heat and a film's interfaces are left out.", "known_error": "It failed its check, and can read far too low. For 17 films of silicon nitride, silicon and carbon at room temperature, it gave a median 0.7 of the measured value, and 0.4 to 1.0 for eight in ten. It told them apart no better than one constant does. Hydrogenated silicon came out at a third of the measured value, and a bulk diamond-like carbon at under a tenth. Three carbon films read 0.8 to 1.5 at room temperature, and 0.4 to 0.9 at 100 K.", "cautions": ["Some of these results are doubtful; see the notes after them."], "at_300_k_w_per_m_k": 0.999, "along_x_y_and_z_at_300_k_w_per_m_k": [0.96, 1.0, 1.03], "by_temperature_w_per_m_k": {"100 K": 0.437, "150 K": 0.654, "200 K": 0.808, "250 K": 0.919, "300 K": 0.999, "400 K": 1.1, "500 K": 1.16, "600 K": 1.2}, "notes_on_the_results": {"cautions": ["In this cell, halving or doubling the Gaussian changes the value at 100 K by 19%."]}}, "dielectric_response": {"method": "Perturbation theory in r²SCAN+rVV10 by our DFT code, on a shifted 2×2×2 mesh, with the ions' part from the harmonic modes at Γ. One soft mode can dominate that part in a cell.", "known_error": "These weren't checked against measurements, and defect levels in a quenched cell's gap can inflate them. In 16 cells the electronic constant was a median 7% above that of a method in VASP, and the static one 11%.", "electronic_dielectric_constant": 6.0, "static_dielectric_constant": 9.19, "mean_born_charges_e": {"H": -0.44, "N": -2.75, "Si": 2.24}}, "run_times": ["r²SCAN+rVV10 relaxation, perturbation theory with a field and Allen–Feldman sums in our DFT code (108 atoms): 654 s on 16 vCPUs (AMD EPYC)."]}